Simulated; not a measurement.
{"formula": "C20H6F12O12S4", "space_group": "P-1", "property": "spin–orbit splittings at the band edges", "method": {"name": "r²SCAN with spin–orbit coupling", "program": "dft", "known_error": "In our tests on 11 semiconductors with no atom heavier than tellurium, r²SCAN's split-off energies were typically 5% under the measured ones (in Carrier and Wei, arXiv:cond-mat/0403409), while its gaps are usually too narrow, and its spin splittings have had only one test against measurement (Sakano et al., arXiv:1205.3005)."}, "notes": ["The bands, and so the gap, were made self-consistent with spin–orbit coupling, with no atom moved.", "The crystal has an inversion, which with time reversal keeps every level twofold, so no band's spins are split.", "Coordinates of k are in the reciprocal axes of the conventional cell.", "The remaining notes are on the crystal's structure and ground state.", "In a crystal of molecules, the gap in r²SCAN+rVV10 was typically 35 to 45% narrower than by G₀W₀ in our tests."], "structure": {"cell": {"a": 4.87, "b": 9.333, "c": 13.952, "alpha": 102.05, "beta": 95.52, "gamma": 98.2}, "sites": [["C", "2i", 0.0025, 0.2139, 0.1453], ["C", "2i", 0.0939, 0.9564, 0.0166], ["C", "2i", 0.1059, 0.2237, 0.4435], ["C", "2i", 0.144, 0.8256, 0.9525], ["C", "2i", 0.1766, 0.1275, 0.1781], ["C", "2i", 0.2347, 0.9974, 0.1147], ["C", "2i", 0.3241, 0.5681, 0.3154], ["C", "2i", 0.3365, 0.7432, 0.9854], ["C", "2i", 0.4279, 0.9134, 0.1453], ["C", "2i", 0.4795, 0.7888, 0.0804], ["H", "2i", 0.3799, 0.6452, 0.9366], ["H", "2i", 0.3675, 0.2741, 0.8956], ["H", "2i", 0.4572, 0.0537, 0.7811], ["O", "2i", 0.0226, 0.0354, 0.6907], ["O", "2i", 0.0452, 0.6586, 0.7903], ["O", "2i", 0.1098, 0.4067, 0.8036], ["O", "2i", 0.2718, 0.4796, 0.1177], ["O", "2i", 0.3134, 0.17, 0.2746], ["O", "2i", 0.4607, 0.0389, 0.4014], ["S", "2i", 0.0987, 0.501, 0.1943], ["S", "2i", 0.2164, 0.0732, 0.3532], ["F", "2i", 0.0227, 0.167, 0.5172], ["F", "2i", 0.0997, 0.7225, 0.5986], ["F", "2i", 0.1637, 0.568, 0.3873], ["F", "2i", 0.3235, 0.3324, 0.4777], ["F", "2i", 0.4495, 0.7052, 0.32], ["F", "2i", 0.4874, 0.519, 0.6757]], "relaxed_in": "r²SCAN+rVV10", "starting_structure": "a measured one from the Crystallography Open Database"}, "values": {"r²SCAN_gap_without_the_coupling_eV": 2.54, "r²SCAN_gap_with_the_coupling_eV": 2.54, "valence_top_at": "zone-boundary point k = (0.5, −0.5, 0)", "conduction_bottom_at": "zone-boundary point k = (0.5, −0.5, 0)", "valence_spin_splitting_meV": 0, "valence_spin_splitting_coefficient_α_eV_Å": 0, "conduction_spin_splitting_meV": 0, "conduction_spin_splitting_coefficient_α_eV_Å": 0}, "ground_state": {"method": "r²SCAN+rVV10", "program": "dft", "energy_above_hull_meV_per_atom": 288, "magnetic_order": "none"}, "notes_on_the_results": {"notes": ["Without the coupling, neither edge is a threefold level that lies clear of the other bands, so no split-off energy is given."]}, "run_times": {"this_property": ["r²SCAN single point, 2 runs (54 atoms): 14 s (20 k-points) and 54 s (84 k-points) on 16 vCPUs (Intel Xeon).", "r²SCAN single point with band energies, 2 runs (54 atoms, 20 k-points): 42 s (bands at 52 k-points) and 81 s (bands at 77 k-points) on 16 vCPUs (Intel Xeon).", "r²SCAN+SOC single point with band energies (54 atoms, 20 k-points, with a search for the band edges over many further k-points): 54 s on 16 vCPUs (Intel Xeon).", "Together these used 65 vCPU-minutes."]}}